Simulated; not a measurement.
{"formula": "Ca2V2O7(O2)", "space_group": "C2/c", "property": "vacancy", "of": {"defect": "Ca vacancy", "charge": 0}, "method": {"name": "r²SCAN supercell, relaxed in a fixed cell", "program": "dft", "known_error": "In 25 pure metals the vacancy's energy was 0.3 eV from the measured one on average and up to 1.1 eV off, and five vacancies other than O's in compounds with a gap were 0.2 to 1.1 eV too low; no alloy or metallic compound was checked, and of magnetic compounds only two oxides, whose O vacancies were 0.3 and 0.9 eV too high."}, "notes": ["Only the neutral defect was calculated, though in a crystal with a gap a charged one may cost less.", "The remaining notes are on the crystal's structure and ground state.", "Where the moments lie on non-metals, the gap in r²SCAN can be far narrower than a hybrid functional's.", "r²SCAN can choose the wrong magnetic order, or give one to a crystal that really has none."], "caution": "The crystal's structure or ground state is in some doubt; see the notes after the results.", "structure": {"cell": {"a": 15.507, "b": 6.539, "c": 8.465, "beta": 114.43}, "sites": [["Ca", "8f", 0.2262, 0.0899, 0.298], ["V", "8f", 0.1206, 0.3845, 0.8524], ["O", "4e", 0, 0.5373, 0.25], ["O", "8f", 0.0368, 0.0988, 0.314], ["O", "8f", 0.1459, 0.2813, 0.0459], ["O", "8f", 0.1484, 0.2214, 0.7256], ["O", "8f", 0.2002, 0.4194, 0.3922]], "relaxed_in": "r²SCAN", "starting_structure": "a calculated one from the Alexandria database"}, "values": {"formation_energy_with_its_atom_put_in_its_element_eV": null, "element_as": null, "change_of_net_moment_muB": null}, "ground_state": {"method": "r²SCAN", "program": "dft", "energy_above_hull_meV_per_atom": 33, "magnetic_order": "antiferromagnetic", "kind_of_order_is_decided_in_this_method": false}, "notes_on_the_results": {"notes": ["Its energy isn't settled. Of the 68 atoms over 5.0 Å away, it moves 1 by more than the 0.5 Å that is allowed. The largest such move is O's 0.60 Å, so the supercell may be too small for it, or the crystal unstable. In a supercell of 104 atoms that repeats every 10.7 Å, the calculation gave 10.42 eV for the vacancy, against fcc Ca (space group Fm-3m). A lone vacancy's energy in this crystal may be very different, so nothing here counts as a value. A learned potential (PET-OMat) gave DFT its first guess. Four further starting structures for DFT had a new bond between two of the vacancy's anions. One of those gave the lowest form.", "The remaining notes are on the crystal's structure and ground state.", "The magnetic order is undecided, since the lowest states are too close to rank with confidence.", "The gap depends on the order: in r²SCAN and on the same k-points, another state, with a net moment of 2.0 μB per formula unit, has a gap that is 0.05 eV narrower."]}, "run_times": {"this_property": ["The learned potential PET-OMat, relaxations of a supercell with a vacancy (103 atoms, 1 defect position): 7.2 min on 16 vCPUs (AMD EPYC).", "r²SCAN relaxation in a fixed cell, 7 runs (4 k-points, spin-polarised): from 3.0 min (104 atoms, 9 steps) to 13 min (103 atoms, 23 steps) on 16 vCPUs (Intel Xeon), summing to 44 min.", "r²SCAN single point, 4 runs (spin-polarised): from 20 s (26 atoms, 48 k-points) to 2.5 min (103 atoms, 4 k-points) on 16 vCPUs (Intel Xeon), summing to 6.0 min.", "r²SCAN single point (26 atoms, 16 k-points, spin-polarised): 46 s on 4 vCPUs (Intel Xeon).", "Together these used 15 vCPU-hours.", "Its runs, timed or not, include those on the perfect crystal, but not any shared ones behind its element's energy."]}}